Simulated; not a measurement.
{"formula": "Y4Zr3O12", "space_group": "P-1", "property": "Raman spectrum", "method": {"name": "harmonic modes at Γ, from force constants, Born charges and Raman tensors by perturbation theory in r²SCAN, with Placzek's formula for a powder's areas at 532 nm and 300 K, off resonance", "program": "The DFT code, with our own scripts for the modes, their symmetries and their areas", "known_error": "In our tests on 40 insulators, half of 110 measured Raman lines were met within 1.4%, and nine in ten within 7%; the line of largest area was the one that is measured strongest in 8 of 10 crystals (whose spectra we took from memory), and no efficiency was set against a measured one."}, "notes": ["Strongest means of largest area. Widths aren't calculated, and a narrow line may stand taller.", "Only a few kinds of bond are examined in naming a mode's motion, so it may also stretch others.", "The remaining notes are on the crystal's structure and ground state.", "The gap in r²SCAN is typically 20 to 30% too narrow, by our tests."], "caution": "Some of these results are doubtful; see the notes after them.", "structure": {"cell": {"a": 6.318, "b": 6.37, "c": 6.552, "alpha": 99.88, "beta": 98.48, "gamma": 99.61}, "sites": [["Y", "2i", 0.3027, 0.1345, 0.6097], ["Y", "2i", 0.3871, 0.6996, 0.8659], ["Zr", "1a", 0, 0, 0], ["Zr", "2i", 0.1518, 0.6025, 0.3301], ["O", "2i", 0.0224, 0.6788, 0.8823], ["O", "2i", 0.0787, 0.9126, 0.3046], ["O", "2i", 0.1716, 0.4303, 0.5746], ["O", "2i", 0.3138, 0.0662, 0.9406], ["O", "2i", 0.4114, 0.8115, 0.5657], ["O", "2i", 0.4137, 0.5837, 0.1795]], "relaxed_in": "r²SCAN", "starting_structure": "a calculated one from the Materials Project"}, "values": {"lines_allowed_by_symmetry": 27, "strongest_line_cm-1": 437, "strongest_line_percent_of_area": 8, "strongest_line_efficiency_1e-9_per_cm_per_sr": 35, "total_efficiency_1e-9_per_cm_per_sr": 420, "lines": [{"frequency_cm-1": 123, "symmetry": "Ag", "area_percent_of_strongest": 46, "kinetic_energy_and_motion": "Zr 50%, Y 34%, O 16%"}, {"frequency_cm-1": 144, "symmetry": "Ag", "area_percent_of_strongest": 9, "kinetic_energy_and_motion": "Y 86%"}, {"frequency_cm-1": 156, "symmetry": "Ag", "area_percent_of_strongest": 13, "kinetic_energy_and_motion": "Y 75%, Zr 17%"}, {"frequency_cm-1": 165, "symmetry": "Ag", "area_percent_of_strongest": 9, "kinetic_energy_and_motion": "Y 68%, Zr 27%"}, {"frequency_cm-1": 190, "symmetry": "Ag", "area_percent_of_strongest": 27, "kinetic_energy_and_motion": "Y 64%, O 19%, Zr 17%"}, {"frequency_cm-1": 202, "symmetry": "Ag", "area_percent_of_strongest": 52, "kinetic_energy_and_motion": "Y 55%, Zr 34%"}, {"frequency_cm-1": 215, "symmetry": "Ag", "area_percent_of_strongest": 13, "kinetic_energy_and_motion": "Y 66%, Zr 20%"}, {"frequency_cm-1": 246, "symmetry": "Ag", "area_percent_of_strongest": 62, "kinetic_energy_and_motion": "Y 51%, O 36%"}, {"frequency_cm-1": 260, "symmetry": "Ag", "area_percent_of_strongest": 32, "kinetic_energy_and_motion": "O 47%, Zr 27%, Y 25%"}, {"frequency_cm-1": 289, "symmetry": "Ag", "area_percent_of_strongest": 27, "kinetic_energy_and_motion": "O 82%"}, {"frequency_cm-1": 297, "symmetry": "Ag", "area_percent_of_strongest": 46, "kinetic_energy_and_motion": "O 76%"}, {"frequency_cm-1": 316, "symmetry": "Ag", "area_percent_of_strongest": 11, "kinetic_energy_and_motion": "O 58%, Zr 24%, Y 19%"}, {"frequency_cm-1": 328, "symmetry": "Ag", "area_percent_of_strongest": 69, "kinetic_energy_and_motion": "O 85%"}, {"frequency_cm-1": 347, "symmetry": "Ag", "area_percent_of_strongest": 28, "kinetic_energy_and_motion": "O 93%"}, {"frequency_cm-1": 369, "symmetry": "Ag", "area_percent_of_strongest": 85, "kinetic_energy_and_motion": "O 88%"}, {"frequency_cm-1": 389, "symmetry": "Ag", "area_percent_of_strongest": 88, "kinetic_energy_and_motion": "O 87%; stretches Zr–O"}, {"frequency_cm-1": 404, "symmetry": "Ag", "area_percent_of_strongest": 100, "kinetic_energy_and_motion": "O 96%"}, {"frequency_cm-1": 422, "symmetry": "Ag", "area_percent_of_strongest": 31, "kinetic_energy_and_motion": "O 96%"}, {"frequency_cm-1": 437, "symmetry": "Ag", "area_percent_of_strongest": 100, "kinetic_energy_and_motion": "O 99%"}, {"frequency_cm-1": 469, "symmetry": "Ag", "area_percent_of_strongest": 81, "kinetic_energy_and_motion": "O 93%"}, {"frequency_cm-1": 483, "symmetry": "Ag", "area_percent_of_strongest": 51, "kinetic_energy_and_motion": "O 95%; stretches Zr–O"}, {"frequency_cm-1": 496, "symmetry": "Ag", "area_percent_of_strongest": 69, "kinetic_energy_and_motion": "O 99%; stretches Zr–O"}, {"frequency_cm-1": 526, "symmetry": "Ag", "area_percent_of_strongest": 13, "kinetic_energy_and_motion": "O 98%"}, {"frequency_cm-1": 559, "symmetry": "Ag", "area_percent_of_strongest": 4, "kinetic_energy_and_motion": "O 99%; stretches Zr–O"}, {"frequency_cm-1": 619, "symmetry": "Ag", "area_percent_of_strongest": 31, "kinetic_energy_and_motion": "O 98%"}, {"frequency_cm-1": 672, "symmetry": "Ag", "area_percent_of_strongest": 99, "kinetic_energy_and_motion": "O 98%; stretches Zr–O"}, {"frequency_cm-1": 718, "symmetry": "Ag", "area_percent_of_strongest": 8, "kinetic_energy_and_motion": "O 99%; stretches Zr–O"}], "optical_modes_by_where_symmetry_allows_them": {"Raman": "27Ag", "infrared": "27Au"}, "mean_electronic_permittivity": 4.21}, "ground_state": {"method": "r²SCAN", "program": "dft", "energy_above_hull_meV_per_atom": 0, "magnetic_order": "none"}, "notes_on_the_results": {"notes": ["The line at 404 cm⁻¹ is 100% as strong as the strongest, so a small error could make them change places.", "In the vibration at 437 cm⁻¹, with the largest move of an atom taken as 0.1 Å, the first-order changes of length include −0.03 to +0.03 Å for Zr–O (2.06 to 2.21 Å long, and changing most at 2.10) and −0.10 to +0.08 Å for Y–O (2.21 to 2.54 Å long, and changing most at 2.31).", "For the three strongest lines, the sites with at least 15% of the kinetic energy are: O1 (43%), O4 (29%) and O3 (17%) in the Ag line at 437 cm⁻¹; O4 (31%) and O3 (21%) in the Ag line at 404 cm⁻¹; O6 (32%), O3 (27%) and O4 (26%) in the Ag line at 672 cm⁻¹. An element's sites are numbered in the structure's order.", "A separate calculation of its harmonic spectrum, by frozen waves, found no imaginary mode at its own wavevectors."]}, "run_times": {"this_property": ["r²SCAN DFPT Γ-point phonons, permittivity and Born charges with their ground state (19 atoms, 48 k-points, further k-points of its own for the field's response): 32 s on 16 vCPUs (AMD EPYC).", "r²SCAN DFPT Raman tensors and χ⁽²⁾ with their ground state (19 atoms, 3×3×3 k-mesh, further k-points of its own for the field's response): 31 s on 16 vCPUs (AMD EPYC 9R05).", "Together these used 17 vCPU-minutes."]}}